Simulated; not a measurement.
{"step": "RuH(PF3)4* → RuH(PF3)3* + PF3*", "face": "RuAl(110)", "about": "Part of a network of reactions for the thermal atomic layer deposition of RuAl on itself. The slab was cut from the crystal at rev-vdW-DF2's lattice (a = 2.993 Å), and is 6.3 Å thick, with its lowest 50% of atoms held and Al and Ru outermost. In rev-vdW-DF2 its surface energy is 42% above that of the lowest face that was tried, (100), at chemical potentials midway between those of the film's equilibria with its two neighbouring solids. In rev-vdW-DF2's tests of this slab with Cl, CO and an adatom, a finer k-mesh than the energies' moved an energy of adsorption by up to 0.007 eV (0.4%), a wider cell (where the site was the same) by 0.01 eV (0.6%), and more held layers by 0.05 eV (2.7%), where the percentages are of those energies' mean size. The clean slab has no moment in rev-vdW-DF2, but r²SCAN+rVV10 has a magnetic state that is 1 meV an atom lower, which isn't used.", "method": "Plane-wave PAW DFT in our DFT code. rev-vdW-DF2 made the structures and vibrations, from starts that learned potentials proposed, and r²SCAN+rVV10, optB88-vdW and RPBE are single points on those structures. optB88-vdW is close kin to rev-vdW-DF2, so their agreement shows little, and RPBE has no dispersion, so it binds large fragments too weakly. A star marks what is adsorbed. Each fragment is alone in its cell on a clean face, where a film that grows is crowded and rough. Energies are electronic, with no zero-point energy unless they say so. The slab is Al56Ru56, with its lowest 56 atoms held, in a cell of 1.77 nm² by 25 Å, with a dipole correction. Its k-mesh is 2×2 shifted for structures and 3×3 shifted for energies, which are extrapolated from a Gaussian smearing of 0.2 eV. Each energy had a search for lower electronic states. rev-vdW-DF2's also tested for a magnet, and the other methods have spin only where it found one. Wavenumbers are with the slab held still, so by the reduced mass the stretch of a bond to one of its atoms is too low, by up to about half where that atom is much the lighter. Reactants and products are each at their lowest found, and apart, from runs that aren't among those timed here. Atoms count as bonded within 1.22 times the sum of their covalent radii plus 0.1 Å, and hollows of different stacking aren't told apart.", "search": "The learned potential PET-MAD began 18 scans and 40 guesses with the bonds half made, and refined the lowest, which it also tried at 24 other places. Another learned potential climbed from 32 copies of the lowest tops. DFT tried 2 of the lowest paths, and a lower one may exist. Moves between sites and conformers are taken to be faster than the step. One calculator jumped between all these structures, which is the likely cause of any warning on its trajectory's energy.", "known_errors": ["Against 15 barriers of small molecules on Ru, Rh, Ir and NiAl, derived from measurements (three are those of functionals that match molecular beams, one of them RPBE), the mean absolute error was 0.41 eV (46% of the mean size) in rev-vdW-DF2, 0.50 (55%) in r²SCAN+rVV10, 0.35 (39%) in optB88-vdW and 0.16 (18%) in RPBE. On average rev-vdW-DF2 put the 7 from the gas 0.56 eV (77%) too low, the 5 splittings on the surface 0.29 eV (31%) too low and the 3 recombinations 0.28 eV (22%) too high. In rev-vdW-DF2, 29 differences between them of over 0.2 eV (0.87 on average) were 58% off, and 86% had the right sign. So rev-vdW-DF2 missed our pass mark (0.2 eV and 25%, with differences under 50% off and 85% right in sign). RPBE met it. Trends between faces are barely tested. No measured case had a halogen, a precursor or a large ligand, or was on Mo or a silicide.", "In all 26 whole reactions that were checked against tabulated enthalpies (of metal halides, carbonyls and RuO₄), all four methods put the way from the gaseous precursor to the film too far uphill, by a mean 1.6 to 1.9 eV a molecule (47% to 57% of the mean size). Their spread doesn't show this error, and how it's shared among the steps is unknown.", "A random 162 steps were searched again on PET-MAD alone, about three times as hard and from another seed. In rev-vdW-DF2 its top was over 0.1 eV lower (about 14% of a typical barrier) in 24, and that much higher in 11. Only 10 of the lower ones were converged saddles that lead to the products, and those were at most 0.5 eV lower.", "As a test of the program alone, VASP made r²SCAN+rVV10 single points on the same structures for 1099 steps of smaller fragments without spin. Its barriers differed from our DFT code's by a mean 0.004 eV (0.6% of their mean size), and by at most 0.03."], "outcome": "The top is a saddle that was converged on DFT's forces, with a negative curvature along its mode. DFT relaxations from its two sides gave the structures before and after it. Those could stop at 0.05 eV/Å, so either may be a shelf and no true minimum.", "top_above_the_reactants_eV": {"rev-vdW-DF2": 0.37, "r²SCAN+rVV10": 0.45, "optB88-vdW": 0.37, "RPBE": 0.24, "range": "0.21 eV, 59% of their mean size (0.08 eV without RPBE)"}, "reaction_energy_eV": {"rev-vdW-DF2": -0.99, "r²SCAN+rVV10": -0.8, "optB88-vdW": -1.01, "RPBE": -1.52, "range": "0.72 eV, 67% of their mean size (0.21 eV without RPBE)", "signs": "agree"}, "rates": {"about": "By transition-state theory, at kT/h over the highest in free energy of the top and the two sides, with no tunnelling, diffusion or count of equivalent paths. Where two fragments meet, a constant is per site, and is to be multiplied by both coverages. The adsorbate's atoms vibrate harmonically on a rigid slab, with imaginary modes and those under 50 cm⁻¹ raised to that, which understates the entropy of what is loosely bound.", "°C": [200, 300, 400], "forward": {"rev-vdW-DF2_zero_point_change_to_the_top_eV": -0.05, "rev-vdW-DF2_prefactor_over_the_top_at_300_°C_per_s": "3.7e+13", "log10_rate_constant_per_s": {"rev-vdW-DF2": [10.0, 10.7, 11.2], "r²SCAN+rVV10": [9.2, 10.0, 10.6], "optB88-vdW": [10.1, 10.7, 11.2], "RPBE": [11.4, 11.8, 12.1], "range": [2.2, 1.8, 1.5], "range_without_RPBE": [0.9, 0.7, 0.6]}}, "backward": {"rev-vdW-DF2_zero_point_change_to_the_top_eV": -0.04, "rev-vdW-DF2_prefactor_over_the_top_at_300_°C_per_s": "2.2e+11", "log10_rate_constant_per_s": {"rev-vdW-DF2": [-2.8, -0.3, 1.5], "r²SCAN+rVV10": [-1.5, 0.7, 2.3], "optB88-vdW": [-2.9, -0.4, 1.3], "RPBE": [-7.0, -3.8, -1.5], "range": [5.5, 4.5, 3.8], "range_without_RPBE": [1.4, 1.1, 1.0]}}}, "in_rev-vdW-DF2": {"apart": {"RuH(PF3)4*": "Ru to 1 Al and 2 Ru; F to 1 Ru (×2); P to 1 Ru (×2); H to 1 Al and 2 Ru", "RuH(PF3)3*": "Ru to 2 Al and 2 Ru; H to 1 Ru", "PF3*": "P to 1 Ru"}, "along_the_path": {"before": {"eV_against_the_top_on_the_structures_mesh": -0.37, "parting_Ru1–P7_Å": 2.48, "bonded": "Ru to 1 Al and 2 Ru; F to 1 Ru (×2); P to 1 Ru (×2); H to 1 Al and 2 Ru"}, "top": {"eV_against_the_top_on_the_structures_mesh": 0.0, "parting_Ru1–P7_Å": 3.58, "bonded": "Ru to 1 Al and 2 Ru; P to 2 Al and 2 Ru; P to 1 Ru; F to 1 Ru; H to 2 Ru"}, "after": {"eV_against_the_top_on_the_structures_mesh": -0.86, "parting_Ru1–P7_Å": 5.24, "bonded": "Ru to 1 Al and 2 Ru; P to 1 Ru (×2); F to 1 Ru; H to 2 Ru"}}, "at_the_top": {"bonds_to_the_slab_Å": {"Ru1–Al(s)": [2.69], "Ru1–Ru(s)": [2.71, 3.03], "P7–Ru(s)": [2.32, 2.4], "P7–Al(s)": [2.94, 2.98], "P11–Ru(s)": [2.36], "F13–Ru(s)": [2.16], "H18–Ru(s)": [1.82, 1.97]}, "own_bonds_Å": {"Ru1–P3": 2.21, "F2–P3": 1.57, "P3–F4": 1.57, "P3–F5": 1.57, "F6–P7": 1.66, "P7–F8": 1.61, "P7–F9": 1.61, "Ru1–P11": 2.28, "F10–P11": 1.61, "P11–F12": 1.6, "P11–F13": 1.86, "Ru1–P15": 2.16, "F14–P15": 1.59, "P15–F16": 1.61, "P15–F17": 1.57, "Ru1–H18": 1.98}, "bader_charge_e": -1.29, "bader_charges_e": {"Ru1": -0.14, "F2": -0.78, "P3": 2.42, "F4": -0.78, "F5": -0.78, "F6": -0.77, "P7": 2.03, "F8": -0.81, "F9": -0.81, "F10": -0.8, "P11": 1.89, "F12": -0.79, "F13": -0.72, "F14": -0.81, "P15": 2.33, "F16": -0.81, "F17": -0.79}, "work_function_eV": {"clean": 4.91, "with_it": 5.59}, "d_band_centre_of_the_bonded_atoms_when_clean_eV": -0.83, "largest_move_of_a_slab_atom_Å": 0.29, "wavenumbers_cm-1": "61i 30 31 46 53 55 63 68 74 80 84 92 97 113 124 138 175 177 185 189 193 205 210 223 280 285 292 307 325 334 343 357 368 372 373 376 471 490 499 507 615 617 708 716 736 741 766 780 814 836 843 866 889 1102", "structure_Å": "Ru1 0.00 0.00 2.39; F2 1.25 1.41 5.17; P3 -0.03 0.92 4.40; F4 -0.93 2.20 4.56; F5 -0.66 0.07 5.58; F6 3.27 3.80 2.72; P7 2.21 2.78 1.95; F8 1.04 3.32 2.92; F9 2.75 1.54 2.81; F10 -2.04 -2.19 3.08; P11 -2.16 -0.73 2.41; F12 -2.82 0.11 3.60; F13 -3.91 -1.27 2.11; F14 2.62 -1.78 3.09; P15 1.04 -1.70 3.21; F16 0.75 -3.17 2.61; F17 0.94 -2.13 4.72; H18 -0.60 1.44 1.18; Al(s) 0.87 -0.76 -0.03; Ru(s) 0.86 1.87 0.18; Ru(s) -1.65 0.06 0.25; Al(s) 0.80 4.49 -0.05; Al(s) 3.33 0.94 -0.05; Ru(s) 3.28 3.57 0.05; Ru(s) -4.05 -1.62 -0.02"}}, "notes": ["Whatever has over nine atoms other than H is in a wider cell than the rest. Each energy is taken against its own cell's clean slab."], "run_times": ["a search for a fragment's poses with the learned potential PET-MAD (130 atoms): 2,125 s on 16 vCPUs (Intel Xeon).", "a search for a step's saddles with the learned potential PET-MAD (130 atoms): 1,703 s on 16 vCPUs (AMD EPYC).", "rev-vdW-DF2 search for a saddle and its ends in our DFT code, with the learned potential PET-MAD choosing the steps, 2 runs (130 atoms): 1,697 to 2,213 s each on 16 vCPUs (Intel Xeon).", "rev-vdW-DF2 relaxation of a slab in our DFT code (112 atoms): 59 s on 16 vCPUs (Intel Xeon).", "rev-vdW-DF2 single point on a slab in our DFT code, with a search for lower electronic states, 3 runs (112 to 130 atoms): 43 to 1,091 s each on 16 vCPUs (AMD EPYC, Intel Xeon).", "r²SCAN+rVV10 single point on a slab in our DFT code, with a search for lower electronic states, 2 runs (112 to 130 atoms): 177 to 397 s each on 16 vCPUs (AMD EPYC, Intel Xeon).", "optB88-vdW single point on a slab in our DFT code, with a search for lower electronic states, 2 runs (112 to 130 atoms): 236 to 302 s each on 16 vCPUs (Intel Xeon).", "RPBE single point on a slab in our DFT code, with a search for lower electronic states, 2 runs (112 to 130 atoms): 69 s each on 16 vCPUs (AMD EPYC, Intel Xeon).", "searches for saddles and their ends with a learned potential, and not DFT (130 atoms): 37 s on one shared H100.", "rev-vdW-DF2 relaxation of a held top in our DFT code, with the learned potential PET-MAD choosing the steps (130 atoms): 153 s on 16 vCPUs (AMD EPYC).", "rev-vdW-DF2 force constants of an adsorbate by finite differences in our DFT code, 3 runs (130 atoms): 795 to 2,920 s each on 16 vCPUs (AMD EPYC, Intel Xeon)."]}